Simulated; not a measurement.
{"formula": "LaCr2P2", "space_group": "I4/mmm", "property": "altermagnetism and spin splitting", "method": {"name": "r²SCAN", "program": "dft", "known_error": "Its classing of a given order agreed with a second analysis for all 137 antiferromagnets in our tests, so it is as sure as the calculated order and structure."}, "notes": ["These values belong to the calculated collinear order, which may well not be the real one, and another order would have others.", "In the calculated order, spins are opposed in all of the Cr–Cr pairs at 2.78 Å and in none at 3.93 Å. The real crystal's pattern can be another.", "The remaining notes are on the crystal's structure and ground state.", "r²SCAN puts the magnetic metals Cr, Fe and Co too low in energy beside many of their compounds, so one that has been made can seem unstable, most of all where that element is among its competing phases.", "r²SCAN can give a metal moments that are too large, or that the real one lacks, and can choose the wrong order.", "r²SCAN's large moments on Cr made several metals' volumes over 5% too large in our tests."], "values": {"is_altermagnet": false, "largest_spin_moment_within_a_sphere_μB": 2.79}, "structure": {"cell": {"a": 3.928, "c": 11.724}, "sites": [["La", "2a", 0, 0, 0], ["Cr", "4d", 0, 0.5, 0.25], ["P", "4e", 0, 0, 0.3673]], "relaxed_in": "r²SCAN", "starting_structure": "a calculated one from the Alexandria database"}, "ground_state": {"method": "r²SCAN", "program": "dft", "energy_above_hull_meV_per_atom": 20, "magnetic_order": "antiferromagnetic"}, "notes_on_the_results": {"notes": ["It isn't an altermagnet, since a translation takes one spin's atoms to the other's, which makes the two spins' bands the same at every k-point. None of the orders that were searched is one."]}}